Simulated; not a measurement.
{"formula": "In1.5Gd0.5O3", "space_group": "Ia-3", "property": "random alloy", "of": {"alloy": "(In1-xGdx)2O3", "x": 0.25}, "method": {"name": "r²SCAN on a special quasirandom cell of 40 atoms, at 0 K and without the entropy of mixing; the gap is HSE06's without spin–orbit coupling, from that cell's highest filled level to its lowest empty one", "program": "The DFT code, and icet 4.0 for the arrangement", "known_error": "In our tests on 31 oxides and halides of Zn, Cd, Ga, In, Ge, Sn or Sb, HSE06's gap was nearly always narrower than the measured one, by 0.55 eV on average."}, "notes": ["The gap is that of one small arrangement, whose outermost levels may lie on a few atoms, so it can differ in a larger cell.", "r²SCAN can choose the wrong magnetic order for an end member, or give one to a crystal that really has none.", "The cell holds only 4 Gd atoms, so it is a rough stand-in for a random alloy.", "The distances are means over each shared site's 6 nearest atoms.", "Gd is spread evenly over 2 kinds of site, though real atoms may prefer one.", "Our list of phases has no other structure of this formula, so none was compared."], "structure": {"cell": {"a": 10.325}, "sites": [[{"In": 0.75, "Gd": 0.25}, "8a", 0, 0, 0], [{"In": 0.75, "Gd": 0.25}, "24d", 0.2828, 0, 0.25], ["O", "48e", 0.0965, 0.141, 0.631]], "relaxed_in": "r²SCAN", "starting_structure": "one between the relaxed In2O3 and Gd2O3, both begun in the structure of In2O3, which is a measured one from the Crystallography Open Database"}, "values": {"band_gap_eV": 3.15, "mixing_energy_meV_per_atom": 31.6, "interaction_parameter_eV_per_shared_site": 0.421, "formation_energy_eV_per_atom": -2.287, "net_spin_moment_μB_per_atom": 0.0, "mean_sizes_of_spin_moments_in_atomic_spheres_μB": {"Gd": 6.83}, "density_g_per_cm3": 7.21, "volume_Å3_per_atom": 13.76, "volume_above_vegards_law_percent": 0.2, "mean_nearest_neighbour_distances_Å": {"In–O": 2.2, "Gd–O": 2.3}}, "ground_state": {"method": "r²SCAN", "program": "dft", "energy_above_hull_meV_per_atom": 34}, "notes_on_the_results": {"notes": ["The cell's spins were started in the ferrimagnetic order that was found for Gd2O3. No other start was tried, so a lower state may exist, and a real alloy's spins may be disordered. The mixing energy is taken from each end member's own lowest state, which for In2O3 has no moments.", "The structure is the supercell's average, in In2O3's symmetry, and the atoms lie up to 0.16 Å from its sites. A learned potential took the relaxation's first steps, and DFT finished it.", "The formation energy is relative to tetragonal In, ferromagnetic hcp Gd and O₂ molecules."]}, "run_times": {"this_property": ["The learned potential PET-MAD, first guess at the structure, which DFT may not use (40 atoms): 16 s on 4 vCPUs (Intel Xeon).", "r²SCAN single point, 2 runs (40 atoms, spin-polarised): 43 s (3×3×3 k-mesh) and 53 s (16 k-points, light settings) on 4 vCPUs.", "r²SCAN single point (40 atoms, 5×5×5 k-mesh): 3 s on one H100 GPU.", "r²SCAN single point, 65 runs (spin-polarised): from 22 s (40 atoms, 3×3×3 k-mesh, light settings) to 8.4 min (40 atoms, 96 k-points) on 16 vCPUs, summing to 1.7 h.", "r²SCAN relaxation (40 atoms, 3×3×3 k-mesh, 6 steps): 6 s on one H100 GPU.", "r²SCAN relaxation, 4 runs (40 atoms, spin-polarised): from 91 s (3×3×3 k-mesh, 2 steps) to 8.0 min (3×3×3 k-mesh, 5 steps) on 16 vCPUs, summing to 15 min.", "r²SCAN single point with band energies (40 atoms, 3×3×3 k-mesh, bands at 25 k-points): 3 s on one H100 GPU.", "r²SCAN single point with band energies (40 atoms, 3×3×3 k-mesh, bands at 2 k-points): 14 s on 4 vCPUs (Intel Xeon 6975P-C).", "r²SCAN single point with band energies, 5 runs (40 atoms, spin-polarised): from 3.6 min (4×4×4 k-mesh, bands at 22 k-points) to 14 min (96 k-points, bands at 98 k-points) on 16 vCPUs, summing to 39 min.", "The learned potential PET-OMat, first guess at the structure, which DFT may not use (40 atoms): 8 s on 4 vCPUs (Intel Xeon).", "The learned potential PET-OMat, relaxations of the shaken end members, with the choice of their supercell (40 atoms): 20 s on 4 vCPUs (Intel Xeon).", "icet and the learned potential PET-OMat, search for a special quasirandom structure, and its relaxation to start DFT from (40 atoms): 28 s on 4 vCPUs (Intel Xeon).", "HSE06 single point with band energies (40 atoms, 18 k-points, bands at 2 k-points, spin-polarised): 10 min on 32 vCPUs (AMD EPYC).", "Together these used 48 vCPU-hours and 11 s of an H100.", "Its runs, timed or not, include those on its pure end members."]}}